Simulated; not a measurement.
{"formula": "KTlGe2Cl6", "space_group": "C2/c", "property": "Bader charges", "method": {"name": "r²SCAN+rVV10, with Bader's analysis of the density", "program": "our DFT code", "known_error": "In our tests on over 100 crystals, our DFT code's and VASP's mean charges of an element differed by 0.01 e in the median, and by about 0.3 e at most, in perchlorates, where our DFT code's match a calculation with all the electrons."}, "notes": ["A Bader charge is not an oxidation state: in a salt it's usually smaller, and in an alloy it also counts how the atoms share the space.", "Our own script averages the atoms' charges, and gives any maximum of the density on a bond between two like atoms of a non-metal or metalloid to those atoms.", "The values leave out spin–orbit coupling.", "The remaining notes are on the crystal's structure and ground state.", "Without spin–orbit coupling, the gap in r²SCAN+rVV10 of a halide of Tl or Pb is typically about 10% too narrow.", "With spin–orbit coupling a gap in r²SCAN+rVV10 is usually too narrow, so it needn't be nearer the real one than the gap without."], "caution": "The crystal's structure or ground state is in some doubt; see the notes after the results.", "structure": {"cell": {"a": 11.894, "b": 11.909, "c": 9.081, "beta": 116.12}, "sites": [["K", "4e", 0, 0.1231, 0.25], ["Tl", "4e", 0, 0.7076, 0.25], ["Ge", "8f", 0.1676, 0.4078, 0.2095], ["Cl", "8f", 0.1119, 0.0868, 0.6516], ["Cl", "8f", 0.1744, 0.2227, 0.1218], ["Cl", "8f", 0.1418, 0.362, 0.44]], "relaxed_in": "r²SCAN+rVV10", "starting_structure": "a calculated one from the Alexandria database"}, "values": {"mean_charges_e": {"K": 0.87, "Tl": 0.76, "Ge": 1.12, "Cl": -0.64}, "mean_basin_volumes_Å3": {"K": 20.6, "Tl": 33.8, "Ge": 22.7, "Cl": 31.1}}, "ground_state": {"method": "r²SCAN+rVV10", "program": "our DFT code", "energy_above_hull_meV_per_atom": 34, "magnetic_order": "none"}, "notes_on_the_results": {"notes": ["The remaining notes are on the crystal's structure and ground state.", "The crystal's relaxation moved far from the starting structure."]}, "run_times": {"this_property": ["Our DFT code, r²SCAN+rVV10 single point with Bader charges (20 atoms, 80 k-points): 27 s on 16 vCPUs (Intel Xeon)."]}}